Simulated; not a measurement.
{"property": "the formation energy and dipole of a step, from a vicinal face", "crystal": "fcc Rh", "terrace": "(100)", "step": "the step along [011]", "vicinal_face": "(3 -1 1)", "PBEsol_sizes_ang": {"terraces' width": 4.0, "step's period": 2.67, "step's height": 1.89}, "series": ["The step along [011] on Rh(100), by the terraces' width", "The step along [011] between (100) terraces, on the (3 -1 1) faces of fcc crystals, by the crystal"], "method": "Plane-wave PAW DFT in VASP 6.6.1, in r²SCAN+rVV10, PBEsol, RPBE and LDA, with the dataset Rh (made for PBE), a cutoff of 400 eV and 0.3 eV of first-order Methfessel–Paxton smearing, from which the energies are extrapolated to none. In rVV10, b is 11.95. PBEsol relaxed the atoms, keeping their symmetry, until no force passed 0.007 eV/Å, with rough real-space projectors and 65 k-points in the whole zone. Each method's energy is a single point on that structure, stretched to the method's own bulk lattice, on 325 k-points in PBEsol and as dense a mesh in the others. Each slab's energy includes a small correction for the truncation of its Ewald sum. The runs have no spin. There is no spin–orbit, zero-point or thermal term. No reconstruction was tried, though some real faces and edges have one.", "definitions": "A vicinal face is a regular staircase of terraces and steps, each one layer high. The step's energy is the face's energy less that of its terraces, for each period or length of step, so it includes the steps' interaction at this spacing. The terraces' part is read from a straight line through the energies of relaxed flat slabs of 4 to 14 layers, whose single points have 1764 k-points, at as many Rh atoms for the area projected on the terrace. That fit, and the mean that gives the terrace's work function, weight the thicker slabs more. The dipole is the fall in the work function from the flat terrace's, times the face's area for each period of step and the vacuum's permittivity, and is positive with its positive end outward. Each slab was cut from the bulk crystal with a centre of inversion, so that its two faces are alike, and no atom is held. Lengths are in Å, and atoms are listed from the outermost in. Neighbours are those within 3.20 Å as cut. An atom's move and the mean change in its distances to them are from the slab as cut. Its d centre is the mean energy of its filled d states, relative to the Fermi level.", "known_errors": "This method missed our check against 13 measured step energies, some of which are free energies at high temperature. r²SCAN+rVV10's median error was 17% (PBEsol 11%, LDA 14%, RPBE 41%), within our mark of 20%, but only 61% of clearly different pairs came in the right order, where we asked for 80%. Its eight values on Cu, Ag, Pt and Pb were all within 20%, and two on TiN(100) within 31%. On Nb(110) it was five times the measured value, whose surface probably held oxygen. Its dipoles were 28% under the measured one on Cu(111), and 76% under on Pt(111). In PBEsol tests, steps' energies on Cu(111), Cu(100), Ru(0001), Mo(110) and Ir(111) stayed within ±1.5% in slabs 16 to 24 Å thick. Al's were up to 17% higher at 18 Å than at 24 Å with a denser k-mesh and wider smearing, and their dipoles were up to 3.5 times as large, or of the other sign. From 24 to 36 Å, four of Al's then stayed within ±3%, though their dipoles still moved by 10 to 28%. One on Ir(110) varied by ±9% from 18 to 30 Å, one on Pb(100) by ±10% from 18 to 24 Å, and one on Pb(111) by ±13% from 18 to 36 Å. On wide terraces of Cu and Ag, a k-mesh 1.7 times as dense each way moved them by 1 to 3%. Relaxing in each method moved those on Cu, Ru, Mo and TiN(100) by at most 0.5%. None of 13 steps found a lower structure when shaken in a cell twice as long.", "step_energy_meV_per_period": {"r²SCAN+rVV10": 242, "PBEsol": 251, "RPBE": 180, "LDA": 268}, "step_energy_meV_per_ang": {"r²SCAN+rVV10": 90.1, "PBEsol": 93.9, "RPBE": 66.3, "LDA": 101.0}, "agreement": "The methods agree on its sign, and their range is 37% of their mean.", "changes_in_PBEsol's_energy_per_period_in_numerical_checks": {"a slab about 13 Å thick in place of 18": "+5 meV (2%)", "a k-mesh about 1.25 times as coarse each way": "+1 meV (0%)", "the two flat slabs of the nearest thicknesses in place of the line through all": "+3 meV (1%)"}, "trial_with_spin": "In r²SCAN+rVV10, on the relaxation's k-mesh and begun with 1 μB on each transition-metal atom, the thinner slab kept up to 0.21 μB on an atom, and changed in energy by -1 meV for each period of step, with its terrace and all that lies beneath.", "vicinal_face's_surface_energy_J_per_m2": {"r²SCAN+rVV10": 3.054, "PBEsol": 2.915, "RPBE": 2.18, "LDA": 3.121}, "vicinal_face's_work_function_eV": {"r²SCAN+rVV10": 4.86, "PBEsol": 4.91, "RPBE": 4.61, "LDA": 5.18}, "step_dipole_debye_per_period": {"r²SCAN+rVV10": 0.105, "PBEsol": 0.097, "RPBE": 0.089, "LDA": 0.094}, "change_in_PBEsol's_dipole_on_the_thinner_slab": "-0.016 debye (17%)", "in_PBEsol": {"missing_neighbours_per_period_beyond_the_terraces'": 1.0, "estimate_from_the_terrace's_energy_and_square_roots_of_neighbour_counts_meV_per_period": 332, "fall_in_the_step's_energy_by_relaxation_meV_per_period": 42, "slab": {"face": "(3 -1 1)", "atoms": {"Rh": 14}, "thickness_in_the_terrace's_layers": 9.3, "cell_ang": [[2.669, 0.0, 0.0], [1.334, 4.425, 0.0], [0.0, 0.0, 26.8]], "upper_face's_atoms_that_lack_neighbours": ["Rh at 1.33 2.43 20.66; 7 neighbours; moved by +0.00 +0.02 -0.14; bonds -2.2%; d centre -2.36 eV", "Rh at 1.33 0.01 19.70; 10 neighbours; moved by +0.00 +0.01 +0.04; bonds -0.3%; d centre -2.74 eV"]}}, "terrace's_surface_energy_J_per_m2": {"r²SCAN+rVV10": 3.018, "PBEsol": 2.847, "RPBE": 2.15, "LDA": 3.044}, "terrace's_work_function_eV": {"r²SCAN+rVV10": 5.19, "PBEsol": 5.22, "RPBE": 4.89, "LDA": 5.48}, "bulk_lattices_ang": {"r²SCAN+rVV10": {"a": 3.795}, "PBEsol": {"a": 3.774}, "RPBE": {"a": 3.848}, "LDA": {"a": 3.754}}, "run_times": ["r²SCAN+rVV10 fit of a bulk lattice, in VASP (1 atoms): 94 s on 16 vCPUs (AMD EPYC).", "PBEsol fit of a bulk lattice, in VASP (1 atoms): 28 s on 16 vCPUs (Intel Xeon).", "RPBE fit of a bulk lattice, in VASP (1 atoms): 28 s on 16 vCPUs (AMD EPYC).", "LDA fit of a bulk lattice, in VASP (1 atoms): 46 s on 16 vCPUs (AMD EPYC).", "PBEsol relaxation of a slab, in VASP, 13 runs (4 to 14 atoms): 57 to 825 s each on 16 vCPUs (AMD EPYC, Intel Xeon).", "r²SCAN+rVV10 single point of a slab, in VASP, 14 runs (4 to 14 atoms): 75 to 1,535 s each on 16 vCPUs (AMD EPYC, Intel Xeon).", "PBEsol single point of a slab, in VASP, 14 runs (4 to 14 atoms): 65 to 589 s each on 16 vCPUs (AMD EPYC, Intel Xeon).", "RPBE single point of a slab, in VASP, 12 runs (4 to 14 atoms): 51 to 589 s each on 16 vCPUs (AMD EPYC).", "LDA single point of a slab, in VASP, 12 runs (4 to 14 atoms): 69 to 646 s each on 16 vCPUs (AMD EPYC, Intel Xeon)."]}